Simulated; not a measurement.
{"formula": "RbHgF4", "space_group": "C2/c", "property": "effective masses", "method": {"name": "r²SCAN without spin–orbit coupling or phonons, as the bare bands' conductivity masses, averaged over each edge's carriers at 300 K", "program": "The DFT code and BoltzTraP2 26.3.1"}, "notes": ["A carrier's mass is the harmonic mean over directions.", "The distance to the next band is the least at one k-point, among the states within 0.1 eV of the edge.", "Spin–orbit coupling on its heavy atoms can change the masses markedly.", "The moments are held in their order, which a real crystal may have lost at 300 K. Another order, even of nearly the same energy, can halve or double a heavy mass.", "Values are capped at 50 mₑ. A heavier mass is only rough, and the interpolation's noise can make it far too light.", "The remaining notes are on the crystal's structure and ground state.", "r²SCAN can choose the wrong magnetic order, or give one to a crystal that really has none."], "caution": "Some of these results are doubtful; see the notes after them.", "values": {"electron_mass_mₑ": 40, "electron_masses_by_direction_mₑ": {"along b": 20, "at 18° from a": "over 50", "at 18° from the normal to the ab plane": "over 50"}, "electron_density_of_states_mass_mₑ": 19, "effective_density_of_conduction_states_at_300_K_per_cm3": 2.1e+21, "distance_to_the_next_conduction_band_of_its_spin_eV": 0.0, "hole_mass_mₑ": 30, "hole_masses_by_direction_mₑ": {"at 2° from a": 14, "along b": "over 50", "at 2° from the normal to the ab plane": "over 50"}, "hole_density_of_states_mass_mₑ": 22, "effective_density_of_valence_states_at_300_K_per_cm3": 2.5e+21, "distance_to_the_next_valence_band_of_its_spin_eV": 0.0}, "structure": {"cell": {"a": 8.021, "b": 11.026, "c": 6.202, "beta": 127.47}, "sites": [["Rb", "4e", 0, 0.1265, 0.25], ["Hg", "4e", 0, 0.6136, 0.25], ["F", "8f", 0.1721, 0.2579, 0.7256], ["F", "8f", 0.1904, 0.486, 0.2533]], "relaxed_in": "r²SCAN", "starting_structure": "a calculated one from the Alexandria database"}, "ground_state": {"method": "r²SCAN", "program": "dft", "energy_above_hull_meV_per_atom": 8, "magnetic_order": "antiferromagnetic"}, "notes_on_the_results": {"notes": ["Electrons: 19.7 mₑ along b, 82 at 18° from a and 89 at 18° from the normal to the ab plane, with a harmonic mean of 40.4. Their density-of-states mass, with all bands and valleys, is 19.3 mₑ. At the edge's own wavevector, the next band of its spin lies 0.06 eV higher. Among the states within 0.1 eV of the edge, that vertical distance falls to zero.", "Holes: 13.8 mₑ at 2° from a, 53 along b and 140 at 2° from the normal to the ab plane, with a harmonic mean of 30.4. Their density-of-states mass, with all bands and valleys, is 21.8 mₑ. At the edge's own wavevector, the next band of its spin lies 0.04 eV lower. Among the states within 0.1 eV of the edge, that vertical distance falls to zero.", "The gap of these bands, 1.00 eV, is well under HSE06's, 2.31, so their edges may be other states than the real ones, or have other shapes.", "The magnetic cell is twice as large as the crystal's primitive cell. That folds the bands, so the next band can be the same one, brought from another wavevector.", "The remaining notes are on the crystal's structure and ground state.", "The crystal lies 8 meV per atom above another structure of this formula, one from Alexandria in space group C2/c too but with its atoms arranged differently.", "At its size, the gap in r²SCAN is typically 20 to 40% too narrow, by our tests, and can be under half the real one."], "on_the_method": {"known_error": "We have no test on magnets or on bands as narrow as its electrons' and holes', whose masses depend strongly on the functional, and whose real carriers often hop as small polarons."}}, "run_times": {"this_property": ["r²SCAN single point with band energies, 5 runs (24 atoms, 84 k-points, spin-polarised): from 17 s (bands at 42 k-points) to 2.2 min (bands at 320 k-points) on 16 vCPUs, summing to 5.8 min.", "BoltzTraP2, band interpolation and Boltzmann transport (24 atoms, 8 bands, 229 irreducible k-points): 2 s on 4 vCPUs (AMD EPYC).", "Together these used 92 vCPU-minutes."]}}